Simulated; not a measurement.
{"formula": "Rb4Ce3S8", "space_group": "R-3m", "property": "relaxed structure and formation energy", "method": {"name": "r²SCAN+rVV10", "program": "dft", "known_error": "On compounds with a large volume per atom in our tests, it missed measured formation enthalpies by 0.06 eV per atom and volumes by 1.7% on average. Its competing phases and elements may have used any of our builds. Put on one zero, their energies agreed within 0.13 meV per atom in nine of ten, but about one magnetic run in fifty ended in another state."}, "notes": ["A learned potential took the relaxation's first steps, and DFT finished it. No distortion of lower symmetry was looked for, except any that an order of spins or orbitals brings, so the crystal may be unstable against one.", "The hull is built from a list of measured and predicted phases of these elements, in the same method. Most of those were relaxed by a learned potential and then loosely by DFT, which in a few left the potential's cell as it was.", "A label such as Rb1 counts that element's sites, in the structure's order.", "The formation energy is relative to bcc Rb, fcc Ce and orthorhombic S₈.", "Our list of phases has no other structure of this formula, so none was compared.", "r²SCAN leaves the 4f electron of trivalent Ce at the Fermi level, which can make an insulator a metal. A partly filled 4f shell has several states in r²SCAN, and a calculation can end in one that is up to 0.1 eV per atom above the lowest."], "caution": "Some of these results are doubtful; see the notes after them.", "structure": {"cell": {"a": 8.426, "c": 24.005}, "sites": [["Rb", "3a", 0, 0, 0], ["Rb", "3b", 0, 0, 0.5], ["Rb", "6c", 0, 0, 0.3565], ["Ce", "9d", 0.5, 0, 0.5], ["S", "6c", 0, 0, 0.2243], ["S", "18h", 0.1461, 0.8539, 0.105]], "relaxed_in": "r²SCAN+rVV10", "before_relaxation": {"source": "a calculated one from the Alexandria database", "space_group": "R-3m", "cell": {"a": 8.503, "c": 24.263}, "sites": [["Rb", "3a", 0, 0, 0], ["Rb", "3b", 0, 0, 0.5], ["Rb", "6c", 0, 0, 0.3557], ["Ce", "9d", 0.5, 0, 0.5], ["S", "6c", 0, 0, 0.2235], ["S", "18h", 0.1455, 0.8545, 0.1058]]}}, "values": {"formation_energy_eV_per_atom": -1.771, "energy_above_hull_meV_per_atom": 108, "cohesive_energy_eV_per_atom": 4.5, "band_gap_eV": 1.09, "gap_is_direct": false, "least_direct_gap_eV": 1.1, "density_g_per_cm3": 3.44, "volume_Å3_per_atom": 32.8, "magnetic_order": "none", "dimensions_of_bonding": 3, "is_polar": false, "nearest_neighbours_Å": {"Ce–S": 2.73, "Rb–S": 3.11}, "neighbours": {"Rb1": "6 S at 3.30 Å", "Rb2": "6 S at 3.11 Å [RbS₆ octahedron, angles 81 to 99°]", "Rb3": "4 S (1 at 3.17 and 3 at 3.37 Å) [RbS₄, with angles of 89 and 126°]", "Ce": "6 S (4 at 2.73 and 2 at 2.80 Å) [CeS₆ octahedron, angles 80 to 100°]", "S1": "3 Ce at 2.80 Å and 1 Rb at 3.17 Å", "S2": "2 Ce at 2.73 Å (101° apart) and 3 Rb (1 at 3.11, 1 at 3.30 and 1 at 3.37 Å)"}, "shortest_distances_of_other_pairs_Å": {"Rb–Rb": 3.44}, "lowest_mixture_of_other_formulas": [{"formula": "Rb2CeS3", "space_group": "C2/m", "share_of_atoms": 0.533, "formation_energy_eV_per_atom": -1.811, "structure_is_from": "Alexandria"}, {"formula": "RbCeS2", "space_group": "R-3m", "share_of_atoms": 0.267, "formation_energy_eV_per_atom": -2.128, "structure_is_from": "the Materials Project"}, {"formula": "RbCe2S6", "space_group": "Immm", "share_of_atoms": 0.2, "formation_energy_eV_per_atom": -1.725, "structure_is_by_analogy": true}], "energy_above_that_mixture_meV_per_atom": 108}, "notes_on_the_results": {"notes": ["Through its 6 S, Ce shares edges with 4 Ce. That count leaves out Rb.", "No moments survive from a start with parallel spins.", "The band gap is indirect, from a point near k = (0.36, 0.36, 0) to the zone-boundary point k = (0, 0, 1.5). The least direct gap lies at a point near k = (0.2, 0.4, 1). Here k is in the reciprocal axes of the conventional cell.", "At its size, the gap in r²SCAN+rVV10 is typically 20 to 40% too narrow, by our tests, and can be under half the real one.", "Its Ce comes out tetravalent, with no moment, which is doubtful in a compound without N, O, F or Cl: in our tests Ce was trivalent in all 30 such compounds that had a gap and a measured structure, though most of their formulas ask for that. So the real crystal, if it exists, may have moments on Ce, and then a narrower gap or none, whatever the method's usual error."]}, "run_times": {"relaxation_and_ground_state": ["The learned potential PET-MAD, first guess at the structure, which DFT may not use (15 atoms): 17 s on 4 vCPUs (AMD EPYC).", "r²SCAN+rVV10 single point, 2 runs (15 atoms): 15 s (108 k-points) and 29 s (25 k-points, spin-polarised) on 4 vCPUs (Intel Xeon).", "r²SCAN+rVV10 relaxation (15 atoms, 25 k-points, 5 steps): 13 s on 16 vCPUs (Intel Xeon).", "r²SCAN+rVV10 single point with band energies, 2 runs (15 atoms, 25 k-points): 6 s (bands at 18 k-points) and 7 s (bands at 30 k-points) on 16 vCPUs (Intel Xeon).", "Together these used 11 vCPU-minutes."]}}